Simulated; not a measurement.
{"formula": "SrCu3Ti4O12", "space_group": "Im-3", "property": "band gap", "method": {"name": "HSE06, without phonons or spin–orbit coupling", "program": "dft", "known_error": "In our tests on nine magnetic oxides of copper, HSE06's gap was always wider than the measured one, by 1.4 eV on average."}, "notes": ["Whether the gap is direct is judged in the zone of the magnetic cell, which is twice as large as the crystal's primitive cell and folds its bands.", "Excitations within a partly filled d shell can absorb light far below this gap.", "The remaining notes are on the crystal's structure and ground state.", "r²SCAN can choose the wrong magnetic order, or give one to a crystal that really has none."], "values": {"band_gap_eV": 3.24, "gap_type": "indirect", "least_direct_gap_eV": 3.32, "sizes_of_the_largest_moments_within_atomic_spheres_μB": {"Cu": 0.74}}, "structure": {"cell": {"a": 7.425}, "sites": [["Sr", "2a", 0, 0, 0], ["Cu", "6b", 0, 0.5, 0.5], ["Ti", "8c", 0.25, 0.25, 0.25], ["O", "24g", 0, 0.1798, 0.3053]], "relaxed_in": "r²SCAN", "starting_structure": "a calculated one from the Materials Project"}, "ground_state": {"method": "r²SCAN", "program": "dft", "energy_above_hull_meV_per_atom": 20, "band_gap_eV": 1.24, "magnetic_order": "antiferromagnetic"}, "run_times": {"this_property": ["HSE06 single point with band energies (40 atoms, 3×3×3 k-mesh, bands at 3 k-points, spin-polarised): 53 s on 32 vCPUs (AMD EPYC)."]}}